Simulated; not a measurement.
{"formula": "NH4CN7", "space_group": "P2_1", "property": "phonon spectrum", "method": {"name": "harmonic phonons by finite displacements in r²SCAN+rVV10", "program": "The DFT code for the forces and phonopy 4.13 for the interpolation, with our own scripts for the force constants and sums", "known_error": "In our tests of r²SCAN on insulators without moments, the highest optical frequency at Γ, without any longitudinal shift, was typically 1.3% from the measured one (91 crystals) and the entropy at 298 K 1.2% (62), with nine in ten within about 6 and 4%, but one soft polar mode was 30% too low."}, "notes": ["The force constants are from frozen waves at 8 distinct wavevectors, on a superlattice that is at least 7 Å across.", "The LO–TO splitting is from Born charges and ε∞ found by perturbation theory with r²SCAN.", "The optical frequencies at Γ are without the shift of the longitudinal modes.", "The sums over the modes are given whether or not the crystal survives to each temperature, and leave out anharmonicity and thermal expansion.", "The low modes, which move whole molecules or free atoms against one another, weren't tested against measurement.", "An instability between the calculated wavevectors could be missed, as could a weak one to a uniform strain.", "The Debye temperature is that of a Debye spectrum with the same mean frequency, and can lie far from the usual one, which rests on the sound waves.", "The dispersion's lines are in the reciprocal axes of the conventional cell, and run from Γ up to the wave that doubles the primitive cell. A point with * is interpolated, which is least sure for the lowest branches, and can make a real mode imaginary. At ζ = 0 the longitudinal modes have their shift for that direction. On a superlattice under 10 Å across, a low mode with * can be off by half or more, as one was in our test of HfVGe. Here the interpolation may well make the lowest modes too soft.", "Wavevectors q are in the reciprocal axes of the conventional cell.", "The remaining notes are on the crystal's structure and ground state.", "In a crystal of molecules, the gap in r²SCAN+rVV10 was typically 35 to 45% narrower than by G₀W₀ in our tests."], "caution": "Some of these results are doubtful; see the notes after them.", "structure": {"cell": {"a": 3.695, "b": 6.914, "c": 9.856, "beta": 100.37}, "sites": [["C", "2a", 0.0405, 0, 0.2218], ["H", "2a", 0.3569, 0.8019, 0.6493], ["H", "2a", 0.2983, 0.4374, 0.2669], ["H", "2a", 0.3387, 0.047, 0.6404], ["H", "2a", 0.3597, 0.4245, 0.4406], ["N", "2a", 0.0579, 0.8076, 0.2265], ["N", "2a", 0.0579, 0.2644, 0.6561], ["N", "2a", 0.0805, 0.5768, 0.6703], ["N", "2a", 0.1348, 0.1179, 0.1191], ["N", "2a", 0.1407, 0.4228, 0.5953], ["N", "2a", 0.2574, 0.0351, 0.0265], ["N", "2a", 0.3729, 0.9807, 0.9351], ["N", "2a", 0.4892, 0.4269, 0.3549]], "relaxed_in": "r²SCAN+rVV10", "starting_structure": "a measured one from the Crystallography Open Database"}, "values": {"has_imaginary_modes": null, "highest_frequency_cm-1": 3519, "optical_frequencies_at_gamma_cm-1": [61, 64, 67, 84, 87, 89, 100, 112, 116, 156, 161, 164, 170, 192, 195, 211, 224, 226, 232, 360, 361, 395, 398, 427, 429, 476, 478, 537, 537, 559, 562, 606, 610, 744, 744, 750, 750, 796, 801, 1047, 1051, 1077, 1077, 1145, 1148, 1167, 1168, 1231, 1231, 1294, 1298, 1418, 1420, 1453, 1453, 1472, 1481, 1492, 1498, 1513, 1516, 1735, 1750, 1772, 1775, 2231, 2256, 2989, 3015, 3022, 3028, 3072, 3084, 3514, 3515], "highest_longitudinal_frequency_at_gamma_cm-1": 3519, "frequencies_at_zone_boundary_cm-1": {"q = (0, 0, 1/2)": [28, 31, 42, 45, 70, 73, 81, 91, 98, 108, 112, 120, 149, 154, 164, 177, 184, 196, 212, 226, 227, 257, 359, 361, 397, 398, 427, 429, 476, 479, 537, 537, 560, 562, 606, 610, 744, 744, 750, 750, 796, 802, 1048, 1051, 1077, 1077, 1146, 1148, 1168, 1168, 1231, 1232, 1294, 1298, 1418, 1422, 1453, 1453, 1472, 1479, 1503, 1505, 1514, 1522, 1735, 1749, 1772, 1775, 2231, 2275, 2989, 3022, 3022, 3048, 3072, 3095, 3516, 3517], "q = (0, 1/2, 0)": [42, 42, 59, 59, 66, 66, 97, 97, 107, 107, 120, 120, 162, 162, 177, 177, 185, 185, 212, 212, 246, 246, 365, 365, 394, 394, 425, 425, 480, 480, 537, 537, 561, 561, 605, 605, 744, 744, 750, 750, 799, 799, 1049, 1049, 1078, 1078, 1148, 1148, 1169, 1169, 1232, 1232, 1297, 1297, 1422, 1422, 1456, 1456, 1479, 1479, 1493, 1493, 1511, 1511, 1744, 1744, 1772, 1772, 2243, 2243, 2996, 2996, 3039, 3039, 3108, 3108, 3514, 3514], "q = (0, 1/2, 1/2)": [50, 50, 60, 60, 79, 79, 90, 90, 114, 114, 127, 127, 157, 157, 165, 165, 193, 193, 207, 207, 250, 250, 365, 365, 394, 394, 425, 425, 480, 480, 537, 537, 562, 562, 605, 605, 744, 744, 750, 750, 799, 799, 1049, 1049, 1078, 1078, 1148, 1148, 1169, 1169, 1231, 1231, 1297, 1297, 1421, 1421, 1455, 1455, 1477, 1477, 1495, 1495, 1512, 1512, 1744, 1744, 1772, 1772, 2245, 2245, 2997, 2997, 3040, 3040, 3104, 3104, 3515, 3515], "q = (1/2, 0, 0)": [58, 79, 87, 93, 95, 99, 106, 108, 125, 131, 135, 136, 143, 146, 165, 165, 184, 189, 204, 206, 222, 242, 341, 345, 396, 402, 427, 432, 457, 460, 534, 534, 557, 563, 599, 604, 744, 744, 750, 751, 798, 800, 1047, 1050, 1076, 1077, 1145, 1148, 1167, 1168, 1230, 1231, 1297, 1298, 1416, 1417, 1468, 1472, 1483, 1485, 1511, 1513, 1527, 1528, 1722, 1727, 1731, 1742, 2235, 2256, 2990, 3007, 3027, 3031, 3084, 3089, 3515, 3515], "q = (1/2, 1/2, 1/2)": [58, 58, 80, 80, 94, 94, 108, 108, 122, 122, 136, 136, 147, 147, 180, 180, 193, 193, 203, 203, 234, 234, 346, 346, 396, 396, 431, 431, 461, 461, 534, 534, 560, 560, 597, 597, 744, 744, 751, 751, 799, 799, 1048, 1048, 1076, 1076, 1147, 1147, 1168, 1168, 1231, 1231, 1298, 1298, 1418, 1418, 1472, 1472, 1487, 1487, 1511, 1511, 1527, 1527, 1724, 1724, 1738, 1738, 2246, 2246, 2996, 2996, 3036, 3036, 3084, 3084, 3514, 3514], "q = (1/2, 0, 1/2)": [58, 61, 77, 94, 95, 98, 107, 110, 119, 128, 129, 139, 143, 144, 169, 180, 184, 189, 201, 208, 221, 242, 342, 344, 396, 401, 427, 433, 458, 460, 534, 534, 559, 560, 599, 604, 744, 744, 750, 751, 798, 800, 1047, 1050, 1076, 1077, 1146, 1147, 1167, 1168, 1230, 1231, 1298, 1298, 1415, 1418, 1467, 1473, 1484, 1487, 1512, 1512, 1527, 1528, 1723, 1727, 1731, 1741, 2235, 2257, 2990, 3006, 3026, 3031, 3084, 3089, 3514, 3516], "q = (1/2, 1/2, 0)": [68, 68, 80, 80, 100, 100, 110, 110, 119, 119, 139, 139, 147, 147, 173, 173, 193, 193, 202, 202, 233, 233, 346, 346, 396, 396, 431, 431, 461, 461, 534, 534, 561, 561, 597, 597, 744, 744, 751, 751, 799, 799, 1048, 1048, 1076, 1076, 1147, 1147, 1168, 1168, 1231, 1231, 1298, 1298, 1418, 1418, 1473, 1473, 1485, 1485, 1511, 1511, 1527, 1527, 1724, 1724, 1738, 1738, 2246, 2246, 2996, 2996, 3036, 3036, 3084, 3084, 3514, 3514]}, "dispersion_cm-1": {"(ζ, 0, 0)": {"ζ = 0": [0, 0, 0, 61, 64, 67, 84, 87, 89, 102, 112, 116, 156, 161, 169, 170, 192, 208, 211, 225, 226, 255, 361, 362, 395, 398, 428, 429, 475, 478, 537, 539, 559, 562, 606, 610, 744, 744, 750, 751, 796, 802, 1047, 1051, 1077, 1077, 1145, 1148, 1167, 1168, 1231, 1231, 1294, 1298, 1418, 1420, 1453, 1453, 1471, 1482, 1495, 1498, 1513, 1523, 1735, 1750, 1772, 1775, 2231, 2262, 2989, 3015, 3022, 3038, 3072, 3111, 3515, 3516], "ζ = 1/4*": [42, 47, 66, 67, 74, 82, 93, 98, 104, 121, 123, 127, 153, 163, 167, 174, 183, 198, 211, 214, 219, 251, 352, 354, 394, 400, 427, 431, 466, 470, 536, 537, 559, 561, 602, 607, 744, 744, 750, 751, 797, 801, 1047, 1051, 1076, 1077, 1145, 1148, 1167, 1168, 1231, 1231, 1296, 1298, 1417, 1419, 1460, 1463, 1480, 1488, 1496, 1506, 1518, 1525, 1732, 1745, 1749, 1754, 2233, 2258, 2988, 3010, 3024, 3035, 3077, 3102, 3515, 3515], "ζ = 1/2": [58, 79, 87, 93, 95, 99, 106, 108, 125, 131, 135, 136, 143, 146, 165, 165, 184, 189, 204, 206, 222, 242, 341, 345, 396, 402, 427, 432, 457, 460, 534, 534, 557, 563, 599, 604, 744, 744, 750, 751, 798, 800, 1047, 1050, 1076, 1077, 1145, 1148, 1167, 1168, 1230, 1231, 1297, 1298, 1416, 1417, 1468, 1472, 1483, 1485, 1511, 1513, 1527, 1528, 1722, 1727, 1731, 1742, 2235, 2256, 2990, 3007, 3027, 3031, 3084, 3089, 3515, 3515]}, "(0, ζ, 0)": {"ζ = 0": [0, 0, 0, 61, 64, 67, 84, 87, 91, 100, 113, 116, 156, 161, 164, 170, 192, 195, 211, 224, 232, 277, 360, 362, 395, 398, 427, 430, 475, 478, 537, 537, 559, 562, 606, 610, 744, 744, 750, 750, 796, 801, 1048, 1051, 1077, 1078, 1146, 1148, 1167, 1170, 1231, 1232, 1295, 1298, 1420, 1425, 1453, 1459, 1473, 1481, 1492, 1498, 1514, 1516, 1737, 1750, 1772, 1775, 2232, 2256, 2990, 3015, 3028, 3043, 3084, 3115, 3514, 3515], "ζ = 1/4*": [19, 31, 53, 62, 66, 78, 89, 90, 96, 107, 112, 113, 160, 162, 167, 172, 188, 193, 212, 215, 238, 266, 362, 364, 394, 397, 426, 428, 478, 480, 537, 537, 559, 562, 605, 608, 744, 744, 750, 750, 797, 801, 1048, 1051, 1077, 1078, 1147, 1148, 1168, 1170, 1231, 1232, 1296, 1297, 1421, 1424, 1454, 1458, 1475, 1481, 1492, 1496, 1512, 1514, 1739, 1748, 1772, 1774, 2235, 2252, 2991, 3006, 3034, 3042, 3093, 3115, 3514, 3515], "ζ = 1/2": [42, 42, 59, 59, 66, 66, 97, 97, 107, 107, 120, 120, 162, 162, 177, 177, 185, 185, 212, 212, 246, 246, 365, 365, 394, 394, 425, 425, 480, 480, 537, 537, 561, 561, 605, 605, 744, 744, 750, 750, 799, 799, 1049, 1049, 1078, 1078, 1148, 1148, 1169, 1169, 1232, 1232, 1297, 1297, 1422, 1422, 1456, 1456, 1479, 1479, 1493, 1493, 1511, 1511, 1744, 1744, 1772, 1772, 2243, 2243, 2996, 2996, 3039, 3039, 3108, 3108, 3514, 3514]}, "(0, 0, ζ)": {"ζ = 0": [0, 0, 0, 61, 64, 67, 84, 87, 89, 100, 112, 116, 156, 161, 167, 170, 192, 195, 211, 226, 226, 266, 360, 361, 395, 398, 427, 429, 476, 478, 537, 537, 559, 562, 606, 610, 744, 744, 750, 750, 796, 802, 1047, 1052, 1077, 1077, 1145, 1149, 1168, 1168, 1231, 1231, 1294, 1298, 1418, 1422, 1453, 1453, 1471, 1481, 1498, 1510, 1513, 1522, 1735, 1750, 1772, 1775, 2231, 2275, 2989, 3022, 3022, 3049, 3072, 3096, 3515, 3518], "ζ = 1/4*": [15, 18, 45, 55, 56, 68, 83, 90, 94, 105, 112, 118, 155, 155, 161, 179, 186, 196, 211, 226, 226, 262, 359, 361, 396, 398, 427, 429, 476, 479, 537, 537, 559, 562, 606, 610, 744, 744, 750, 750, 796, 802, 1047, 1051, 1077, 1077, 1146, 1148, 1168, 1168, 1231, 1231, 1294, 1298, 1418, 1422, 1453, 1453, 1472, 1480, 1500, 1508, 1514, 1522, 1735, 1749, 1772, 1775, 2231, 2275, 2989, 3022, 3022, 3049, 3072, 3096, 3516, 3517], "ζ = 1/2": [28, 31, 42, 45, 70, 73, 81, 91, 98, 108, 112, 120, 149, 154, 164, 177, 184, 196, 212, 226, 227, 257, 359, 361, 397, 398, 427, 429, 476, 479, 537, 537, 560, 562, 606, 610, 744, 744, 750, 750, 796, 802, 1048, 1051, 1077, 1077, 1146, 1148, 1168, 1168, 1231, 1232, 1294, 1298, 1418, 1422, 1453, 1453, 1472, 1479, 1503, 1505, 1514, 1522, 1735, 1749, 1772, 1775, 2231, 2275, 2989, 3022, 3022, 3048, 3072, 3095, 3516, 3517]}}, "density_of_states": {"bin_width_cm-1": 200, "percent_of_modes": [23, 10, 11, 9, 1, 10, 5, 13, 5, 0, 0, 3, 0, 0, 2, 6, 0, 3]}, "mean_frequency_cm-1": 1022, "mean_frequency_by_element_cm-1": {"C": 942, "H": 1731, "N": 678}, "debye_temperature_of_the_mean_frequency_K": 1961, "widest_gap_cm-1": 709, "branch_groups": [{"branches": 22, "range_cm-1": [0, 277], "kinetic_energy_percent": {"N": 89}}, {"branches": 2, "range_cm-1": [341, 365], "kinetic_energy_percent": {"N": 73, "C": 22}}, {"branches": 2, "range_cm-1": [393, 402], "kinetic_energy_percent": {"H": 82, "N": 15}}, {"branches": 2, "range_cm-1": [424, 433], "kinetic_energy_percent": {"N": 75, "C": 13, "H": 12}}, {"branches": 2, "range_cm-1": [457, 481], "kinetic_energy_percent": {"H": 93}}, {"branches": 2, "range_cm-1": [534, 539], "kinetic_energy_percent": {"N": 100}}, {"branches": 2, "range_cm-1": [557, 563], "kinetic_energy_percent": {"N": 95}}, {"branches": 2, "range_cm-1": [597, 610], "kinetic_energy_percent": {"H": 95}}, {"branches": 4, "range_cm-1": [744, 752], "kinetic_energy_percent": {"N": 71, "C": 29}}, {"branches": 2, "range_cm-1": [796, 803], "kinetic_energy_percent": {"N": 97}}, {"branches": 2, "range_cm-1": [1047, 1052], "kinetic_energy_percent": {"N": 93}}, {"branches": 2, "range_cm-1": [1076, 1078], "kinetic_energy_percent": {"N": 94}}, {"branches": 2, "range_cm-1": [1145, 1149], "kinetic_energy_percent": {"N": 99}}, {"branches": 2, "range_cm-1": [1167, 1170], "kinetic_energy_percent": {"N": 99}}, {"branches": 2, "range_cm-1": [1230, 1232], "kinetic_energy_percent": {"N": 97}}, {"branches": 2, "range_cm-1": [1294, 1298], "kinetic_energy_percent": {"N": 89, "C": 10}}, {"branches": 2, "range_cm-1": [1415, 1425], "kinetic_energy_percent": {"C": 60, "N": 38}}, {"branches": 8, "range_cm-1": [1453, 1528], "kinetic_energy_percent": {"H": 66, "N": 18, "C": 17}}, {"branches": 4, "range_cm-1": [1722, 1775], "kinetic_energy_percent": {"H": 100}}, {"branches": 2, "range_cm-1": [2231, 2279], "kinetic_energy_percent": {"N": 100}}, {"branches": 4, "range_cm-1": [2988, 3051], "kinetic_energy_percent": {"H": 93}}, {"branches": 2, "range_cm-1": [3072, 3128], "kinetic_energy_percent": {"H": 93}}, {"branches": 2, "range_cm-1": [3514, 3519], "kinetic_energy_percent": {"H": 93}}], "zero_point_energy_meV_per_atom": 190.1, "vibrational_free_energy_meV_per_atom": {"50 K": 190, "100 K": 188, "200 K": 181, "298 K": 170, "600 K": 114, "1000 K": 0}, "vibrational_entropy_J_per_K_mol_atoms": {"50 K": 1.5, "100 K": 4.3, "200 K": 9.1, "298 K": 13.0, "600 K": 22.5, "1000 K": 31.8}, "isochoric_heat_capacity_J_per_K_mol_atoms": {"50 K": 2.7, "100 K": 5.4, "200 K": 8.6, "298 K": 11.0, "600 K": 16.3, "1000 K": 20.0}, "isochoric_specific_heat_at_298_K_J_per_g_K": 1.11, "mean_on_site_force_constant_N_per_m": {"C": 823, "H": 248, "N": 701}, "rms_displacement_along_one_axis_at_298_K_Å": null, "rms_displacement_along_one_axis_at_0_K_Å": null, "rms_displacement_by_axis_at_298_K_Å": null}, "ground_state": {"method": "r²SCAN+rVV10", "program": "dft", "energy_above_hull_meV_per_atom": 311, "magnetic_order": "none"}, "notes_on_the_results": {"notes": ["No mode is imaginary at the wavevectors that were calculated. Between them the interpolation dips to 33i cm⁻¹ in a few modes, which is probably its own error. Calculated directly at q = (1/4, 0, 1/4), where it gave 31i, the lowest mode is 35 cm⁻¹.", "The zone's boundary is listed only where a wave doubles the cell. The softest mode there has 88% of its kinetic energy on N, and moves the atoms mostly along b.", "The displacements are unsettled and may be far off, and the sums at 50 to 200 K are less sure than the rest, since they rest on the longest waves, which the interpolation makes too soft.", "A mode at Γ or on the zone's boundary is too soft, beside the calculation's noise, to be sure of its frequency or that it's real.", "The remaining notes are on the crystal's structure and ground state.", "Its volume ends 6% smaller than in the measured structure from which it began. The calculation leaves out thermal and zero-point expansion."]}, "run_times": {"this_property": ["r²SCAN+rVV10 single point, 2 runs (26 atoms, 48 k-points): 17 to 18 s each on 4 vCPUs (Intel Xeon).", "r²SCAN+rVV10 single point, 391 runs: from 4 s (26 atoms, 48 k-points) to 39 s (104 atoms, 12 k-points) on 16 vCPUs, summing to 67 min.", "r²SCAN DFPT permittivity and Born charges with their ground state (26 atoms, 36 k-points, further k-points of its own for the field's response): 9 s on 16 vCPUs (AMD EPYC).", "phonopy, phonon spectrum and thermal properties from given force constants (26 atoms): 11 s on 4 vCPUs (AMD EPYC).", "phonopy, phonon density of states from given force constants (26 atoms): 5 s on 4 vCPUs (AMD EPYC).", "phonopy, phonon dispersion from given force constants (26 atoms): 2 s on 4 vCPUs (AMD EPYC).", "Together these used 18 vCPU-hours."]}}